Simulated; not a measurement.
{"formula": "La4AuSn8", "space_group": "Pmm2", "property": "Mössbauer parameters", "of": {"nucleus": "119Sn"}, "method": {"name": "r²SCAN", "program": "dft", "known_error": "In our tests its isomer shifts missed 27 measured ones by 0.12 mm/s on average, and its splittings were typically a quarter off, and too large for tin(II)."}, "notes": ["The parameters are for atoms at rest. Velocities are for the γ ray of 23.87 keV. The splitting has the sign of eQVzz, for the excited level's tabulated quadrupole moment Q of −132 mb (Stone, IAEA, INDC(NDS)-0833, 2021). A site's number counts its element's sites in the structure's order.", "The isomer shift is against CaSnO₃ or SnO₂, from the density at the nucleus by a straight line that is fitted to the measured shifts of 27 sites. How well it ranks similar crystals hasn't been tested.", "Spin–orbit coupling is left out, which can move the gradients at and beside Au and Sn. In our tests it moved some heavy elements' by next to nothing, and Bi's in Bi₂Se₃ by over half."], "structure": {"cell": {"a": 4.457, "b": 4.544, "c": 18.655}, "sites": [["La", "1a", 0, 0, 0], ["La", "1b", 0, 0.5, 0.4854], ["La", "1c", 0.5, 0, 0.2053], ["La", "1d", 0.5, 0.5, 0.6982], ["Au", "1a", 0, 0, 0.7703], ["Sn", "1a", 0, 0, 0.349], ["Sn", "1a", 0, 0, 0.6273], ["Sn", "1b", 0, 0.5, 0.1555], ["Sn", "1b", 0, 0.5, 0.8608], ["Sn", "1c", 0.5, 0, 0.5298], ["Sn", "1c", 0.5, 0, 0.8611], ["Sn", "1d", 0.5, 0.5, 0.0548], ["Sn", "1d", 0.5, 0.5, 0.342]], "relaxed_in": "r²SCAN", "starting_structure": "a calculated one from the Alexandria database"}, "values": {"sites": {"Sn1": {"isomer_shift_mm_per_s": 2.23, "quadrupole_splitting_mm_per_s": 1.95, "Vzz_1e21_V_per_m2": -23.5, "asymmetry": 0.09, "Vzz_axis": "along c"}, "Sn2": {"isomer_shift_mm_per_s": 1.79, "quadrupole_splitting_mm_per_s": 0.83, "Vzz_1e21_V_per_m2": -10.0, "asymmetry": 0.13, "Vzz_axis": "along b"}, "Sn3": {"isomer_shift_mm_per_s": 2.2, "quadrupole_splitting_mm_per_s": 1.46, "Vzz_1e21_V_per_m2": -16.5, "asymmetry": 0.62, "Vzz_axis": "along b"}, "Sn4": {"isomer_shift_mm_per_s": 2.19, "quadrupole_splitting_mm_per_s": 1.55, "Vzz_1e21_V_per_m2": -18.4, "asymmetry": 0.29, "Vzz_axis": "along c"}, "Sn5": {"isomer_shift_mm_per_s": 2.29, "quadrupole_splitting_mm_per_s": 1.74, "Vzz_1e21_V_per_m2": -20.2, "asymmetry": 0.49, "Vzz_axis": "along b"}, "Sn6": {"isomer_shift_mm_per_s": 2.17, "quadrupole_splitting_mm_per_s": 1.66, "Vzz_1e21_V_per_m2": -18.8, "asymmetry": 0.62, "Vzz_axis": "along c"}, "Sn7": {"isomer_shift_mm_per_s": 2.11, "quadrupole_splitting_mm_per_s": 1.24, "Vzz_1e21_V_per_m2": -14.3, "asymmetry": 0.53, "Vzz_axis": "along b"}, "Sn8": {"isomer_shift_mm_per_s": 2.23, "quadrupole_splitting_mm_per_s": 2.01, "Vzz_1e21_V_per_m2": -24.3, "asymmetry": 0.06, "Vzz_axis": "along c"}}, "mean_isomer_shift_mm_per_s": 2.15}, "ground_state": {"method": "r²SCAN", "program": "dft", "energy_above_hull_meV_per_atom": 24, "magnetic_order": "none"}, "notes_on_the_results": {"notes": ["By Löwdin's projections, Sn1's valence shell holds 1.47 s and 2.63 p electrons, of which the p orbital along the axis of Vzz holds 1.08 electrons, and the two across it 0.77 each on average; Sn5's valence shell holds 1.43 s and 2.70 p electrons, of which the p orbital along the axis of Vzz holds 1.08 electrons, and the two across it 0.81 each on average; Sn8's valence shell holds 1.48 s and 2.63 p electrons, of which the p orbital along the axis of Vzz holds 1.08 electrons, and the two across it 0.77 each on average. These counts move charge from anions to cations, so they compare only between sites with like neighbours, and to about 0.03 electron. In our tests such counts followed large changes of a gradient, but not always those of about 10%. In a few test crystals an s electron was worth about +3.6 mm/s of shift, and a p electron −0.4."]}, "run_times": {"this_property": ["r²SCAN single point with electric field gradients, 2 runs (13 atoms): 25 s (252 k-points) and 67 s (504 k-points) on 16 vCPUs (Intel Xeon).", "r²SCAN single point (13 atoms, 252 k-points): 60 s on 16 vCPUs (Intel Xeon).", "Together these used 41 vCPU-minutes."]}}